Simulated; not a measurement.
{"formula": "Sc5Zr4Zn", "space_group": "P4/mmm", "property": "orbital make-up of the electronic states", "method": {"name": "r²SCAN, with Löwdin's projections of the states", "program": "our DFT code", "known_error": "In our tests on 61 crystals, our DFT code and VASP agreed within 0.05 eV on a centre and 1 point on a share nine times in ten, but another choice of orbitals often changes a share by 10 to 60% of itself, and typically moves a centre by 0.1 eV, or by 0.3 for an early metal's d and 0.7 for a metal's p."}, "notes": ["Our DFT code projects the states on free atoms' orbitals, made orthogonal by Löwdin's method, and our own script averages over energy, so counts and shares are approximate.", "A shell's centre is the mean energy of the middle 80% of its filled states, over all its element's atoms, and its marks are the means around their 10% and 90% points. Its count includes its share of the bonds, so a formally empty shell has one too.", "In our tests against measurement (in arXiv:1505.05245 and arXiv:2007.11150), r²SCAN put the d states of Zn and Cd 1.6 to 3.2 eV too high.", "Energies are from the Fermi level, and states are counted down to −17 eV. A shell may have gaps between its marks, so its centre is a mean and needn't be a level. Weight in a distant band can pull a mark far out, and the centre too.", "Densities of states are of both spins, and are converged to about 5%, except beside narrow peaks and in dips. Those at the Fermi level are averaged over about 0.1 eV, so beside a steep edge they take in its tail.", "The rest of the states lies in shells that aren't named, such as most elements' outer s, or in no orbital, as between the atoms. Most metals' empty p shells aren't projected on, so their neighbours' counts and shares take in part of that weight.", "The d shell of Sc is wide enough to take in part of the neighbours' states, so its weight in the filled states and at the Fermi level can be too high."], "caution": "The crystal's structure or ground state is in some doubt; see the notes after the results.", "structure": {"cell": {"a": 3.225, "c": 21.858}, "sites": [["Sc", "1a", 0, 0, 0], ["Sc", "2g", 0, 0, 0.2089], ["Sc", "2g", 0, 0, 0.4179], ["Zr", "2h", 0.5, 0.5, 0.1049], ["Zr", "2h", 0.5, 0.5, 0.3151], ["Zn", "1d", 0.5, 0.5, 0.5]], "relaxed_in": "r²SCAN", "starting_structure": "a calculated one from the Alexandria database"}, "values": {"filled_shells": {"Sc 3d": {"electrons_per_atom": 1.8, "centre_eV": -1.12, "lower_mark_eV": -2.6, "upper_mark_eV": -0.2}, "Zr 4d": {"electrons_per_atom": 3.3, "centre_eV": -1.1, "lower_mark_eV": -2.3, "upper_mark_eV": -0.3}, "Zn 3d": {"electrons_per_atom": 9.9, "centre_eV": -7.23, "lower_mark_eV": -7.4, "upper_mark_eV": -7.1}}, "states_at_the_fermi_level_per_eV_per_atom": 1.02, "mean_states_per_eV_per_atom_in_ranges_from_the_fermi_level": {"−1.5 to 0 eV": 1.2, "−0.3 to 0 eV": 1.07, "0 to 0.3 eV": 1.11, "0 to 1.5 eV": 1.22}, "shares_at_the_fermi_level_percent": {"Zr 4d": 42, "Sc 3d": 37, "the rest": 21}, "states_at_the_fermi_level_per_eV_per_atom_of_its_element": {"Sc 3d": 0.75, "Zr 4d": 1.06, "Zn 3d": 0.01}}, "ground_state": {"method": "r²SCAN", "program": "our DFT code", "energy_above_hull_meV_per_atom": 56, "magnetic_order": "ferrimagnetic", "kind_of_order_is_decided_in_this_method": false}, "notes_on_the_results": {"notes": ["Within 1.5 eV of the Fermi level the density of states, per eV and atom and averaged over about 0.1 eV, is highest (1.50) at +0.95 eV. Within 1.5 eV of the Fermi level it is lowest (0.75) at the lower end of that range.", "The remaining notes are on the crystal's structure and ground state.", "DFT often gives a metal weak moments that the real one lacks, so this one's may not be real."]}, "run_times": {"this_property": ["Our DFT code, r²SCAN single point with density of states (10 atoms, 363 k-points, 1,200-point k-mesh for the density of states, spin-polarised): 47 s on 16 vCPUs (AMD EPYC)."]}}